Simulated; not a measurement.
{"formula": "Y2PdPt5", "space_group": "Pbam", "property": "electric field gradients and quadrupole couplings", "method": {"name": "r²SCAN", "program": "our DFT code", "known_error": "These runs use's own PAW data, which differ from the ground state's."}, "notes": ["The gradients are for atoms at rest. Vzz is the tensor's principal value of largest size. A coupling is the size of eQVzz/h, for the isotope's tabulated quadrupole moment Q (Stone, IAEA, INDC(NDS)-0833, 2021). A site's number counts its element's sites in the structure's order.", "Spin–orbit coupling is left out, which can move the gradients at and beside Pt. In our tests it moved some heavy elements' by next to nothing, and Bi's in Bi₂Se₃ by over half."], "caution": "Some of these results are doubtful; see the notes after them.", "values": {"sites": {"Y": {"Vzz_1e21_V_per_m2": -0.86, "asymmetry": 0.12}, "Pd": {"Vzz_1e21_V_per_m2": -7.05, "asymmetry": 0.05, "isotope": "105Pd", "quadrupole_coupling_size_MHz": 112, "highest_NQR_line_MHz": 33.7}, "Pt1": {"Vzz_1e21_V_per_m2": -10.6, "asymmetry": 0.17, "Vzz_axis": "at 45° to its shortest bond (to Pt)"}, "Pt2": {"Vzz_1e21_V_per_m2": -11.5, "asymmetry": 0.13, "Vzz_axis": "along c"}, "Pt3": {"Vzz_1e21_V_per_m2": -11.1, "asymmetry": 0.06, "Vzz_axis": "at 45° to its shortest bond (to Pt)"}}}, "structure": {"cell": {"a": 5.8, "b": 11.611, "c": 4.083}, "sites": [["Y", "4g", 0.2445, 0.1243, 0], ["Pd", "2b", 0, 0, 0.5], ["Pt", "2d", 0, 0.5, 0.5], ["Pt", "4g", 0.2427, 0.3741, 0], ["Pt", "4h", 0.008, 0.7503, 0.5]], "relaxed_in": "r²SCAN", "starting_structure": "a calculated one from the Alexandria database"}, "ground_state": {"method": "r²SCAN", "program": "our DFT code", "energy_above_hull_meV_per_atom": 1, "magnetic_order": "none"}, "notes_on_the_results": {"notes": ["By Löwdin's projections in our DFT code, Pt1's d orbitals hold 9.03 electrons, and dxy + dx²−y² − (dxz + dyz)/2 − dz² is +0.06, with z along the axis of Vzz; Pt2's d orbitals hold 9.03 electrons, and dxy + dx²−y² − (dxz + dyz)/2 − dz² is +0.06, with z along the axis of Vzz; Pt3's d orbitals hold 9.03 electrons, and dxy + dx²−y² − (dxz + dyz)/2 − dz² is +0.06, with z along the axis of Vzz. These counts move charge from anions to cations, so they compare only between sites with like neighbours, and to about 0.03 electron. A positive imbalance makes Vzz more positive, but uneven p orbitals, which aren't counted, often outweigh it.", "The gradient at Pd, Pt1, Pt2 and Pt3 is what is left of large parts that cancel. In our repeats of gradients over 0.3 × 10²¹ V/m² that passed our other checks, our DFT code's and VASP's sizes differed by over a quarter at 3 of 36 sites of Pd.", "At Y and Pd, a coarser mesh of k-points may change the gradient by up to a quarter, or by 0.04 × 10²¹ V/m² where it is small.", "We haven't compared a gradient at Pt1, Pt2 and Pt3 with measurement, so the known error doesn't cover it."]}, "run_times": {"this_property": ["Our DFT code, r²SCAN single point with electric field gradients (16 atoms, 704 k-points): 3.7 min on 4 vCPUs (Intel Xeon).", "Our DFT code, r²SCAN single point with electric field gradients on a coarser k-mesh as a check (16 atoms, 324 k-points): 67 s on 4 vCPUs (Intel Xeon).", "Our DFT code, r²SCAN single point (16 atoms, 324 k-points): 14 s on 16 vCPUs (AMD EPYC).", "Together these used 23 vCPU-minutes."]}}